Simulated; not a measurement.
{"formula": "Fe3Co5", "space_group": "I4mm", "property": "optical response and colour of a metal", "method": {"name": "r²SCAN", "program": "dft", "known_error": "In our tests on 21 metals, its reflectance near 633 nm missed the measured one by 4 percentage points in the median, but by 19 to 28 in copper, TiN and AuAl₂, and in an earlier test by 38 in VN."}, "notes": ["The spectrum is that of independent particles, without local fields or spin–orbit coupling. The free electrons' damping isn't calculated, but taken as 0.1 eV. The transitions between bands are smeared by 0.1 eV, and their lifetimes, which would smooth peaks and dips, are left out.", "A reflectance is a flat surface's at normal incidence, and the colour is that of its mirror reflection in daylight. They and ε are means over polarisations. The film is free-standing and has that mean ε, and the sunlight is AM1.5G. The sphere is far smaller than the wavelength, and a value for a range is a mean over photon energy. The dip is the lowest clear local minimum from 390 to 750 nm, and its place is only rough.", "These are the figures of the magnetic order that is given, and can change much with that order. The plasma energy and colour can be far off if the moments are false.", "The lowest plasmon is taken as the first energy at which ε₁ rises through zero with an ε₂ under 2, or under 5 if that zero is sharp. The strongest peak of energy loss can lie far higher.", "The remaining notes are on the crystal's structure and ground state.", "r²SCAN puts the magnetic metals Cr, Fe and Co too low in energy beside many of their compounds, so one that has been made can seem unstable, most of all where that element is among its competing phases.", "r²SCAN can give a metal moments that are too large, or that the real one lacks, and can choose the wrong order."], "caution": "The crystal's structure or ground state is in some doubt; see the notes after the results.", "structure": {"cell": {"a": 3.983, "c": 11.387}, "sites": [["Fe", "2a", 0, 0, 0], ["Fe", "4b", 0, 0.5, 0.1323], ["Co", "2a", 0, 0, 0.2558], ["Co", "2a", 0, 0, 0.5048], ["Co", "2a", 0, 0, 0.7541], ["Co", "4b", 0, 0.5, 0.3813]], "relaxed_in": "r²SCAN", "starting_structure": "a calculated one from the Alexandria database"}, "values": {"unscreened_plasma_energy_of_free_electrons_eV": 6.99, "least_unscreened_plasma_energy_over_polarisations_eV": 6.81, "polarisation_of_plasmon_and_onset": "none, as they are those of the mean ε", "lowest_plasmon_eV": 6.88, "interband_onset_eV": null, "reflectance_percent": {"450 nm": 51, "550 nm": 53, "633 nm": 56, "650 nm": 56}, "permittivity_at_633_nm": {"ε1": -3.6, "ε2": 18}, "dip_in_reflectance": {"wavelength_nm": 500, "reflectance_percent": 51}, "interband_ε2": {"0.5 eV": 35, "0.75 eV": 23, "1 eV": 18, "1.25 eV": 14, "1.5 eV": 16, "2 eV": 17, "3 eV": 18, "5 eV": 4.9}, "plasmonic_quality_−ε1/ε2_at_633_nm": 0.2, "colour_CIELAB": {"L*": 78, "a*": 2, "b*": 2, "C*": 3}, "sunlight_absorbed_by_an_opaque_piece_percent": 34, "daylight_through_a_10_nm_film_percent": 26, "width_of_hyperbolic_range_eV": 0.0, "absorption_of_a_small_sphere_in_water_um2_per_um3": {"400 to 700 nm": 15, "700 to 1350 nm": 5.5}, "mean_interband_ε2_from_800_to_2500_nm": 19}, "ground_state": {"method": "r²SCAN", "program": "dft", "energy_above_hull_meV_per_atom": 58, "magnetic_order": "ferromagnetic"}, "notes_on_the_results": {"notes": ["The free electrons' plasma energy is 6.99 eV (7.1 across c and 6.8 along c). With the transitions between bands, the lowest plasmon lies at 6.88 eV, where the mean ε₁ rises through zero and ε₂, with the free electrons' part, is 3.0. With such a loss a zero counts only if its width is under a fifth of its energy, and this one's width is 1.26 eV. By axis, the lowest plasmons are: 6.90 eV across c and 6.85 eV (a zero at 2.40 eV is too damped) along c.", "Up to 8 eV, the mean ε₂ of the transitions between bands has local peaks of 18 at 3.2 eV and 6.7 at 7.4 eV. It is already over 1 at 0.3 eV, the lowest energy that is looked at, so no onset is given. A clear window, in which it stays under 1 just above the plasmon, is looked for only where the plasmon lies under 5 eV.", "At 633 nm, depending on the polarisation, it reflects 57% across c and 55% along c, a contrast of 2 points.", "The absorption of a small sphere of it in water has no strong, clear peak between 0.5 and 5 eV, but rises to 99 μm² per μm³ by 5 eV. The sphere's plasmon needs ε₁ near −3.5 and a small ε₂.", "From 2.41 eV to 2.83 eV, ε₁ is negative for one polarisation and positive for another, and that is the widest of several such stretches. But to count as hyperbolic it has to be larger in size than ε₂ in both, and no such range is 0.05 eV wide. Within that stretch it comes nearest at 2.72 eV, where ε is −1.1 + 16i across c and 0.51 + 18i along c.", "The remaining notes are on the crystal's structure and ground state.", "Another structure of this formula, one from Alexandria in space group Cmmm, lies 44 meV per atom below the crystal."]}, "run_times": {"this_property": ["r²SCAN single point with independent-particle optics (8 atoms, 972 k-points, 486-point k-mesh for the optics, 151 bands, k·p interpolation between the k-points, spin-polarised): 7.0 min on 4 vCPUs (Intel Xeon)."]}}